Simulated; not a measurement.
{"formula": "CaMg4Rh2", "space_group": "P4_2/mnm", "property": "electric field gradients and quadrupole couplings", "method": {"name": "r²SCAN", "program": "dft", "known_error": "In our tests on 74 crystals, 83 quadrupole couplings of various elements lay typically 10% from the measured ones, and within 25% four times in five, though small ones can be far off."}, "notes": ["The gradients are for atoms at rest. Vzz is the tensor's principal value of largest size. A coupling is the size of eQVzz/h, for the isotope's tabulated quadrupole moment Q (Stone, IAEA, INDC(NDS)-0833, 2021)."], "caution": "Some of these results are doubtful; see the notes after them.", "values": {"sites": {"Ca": {"Vzz_1e21_V_per_m2": 1.69, "asymmetry": 0.97, "isotope": "43Ca", "quadrupole_coupling_size_MHz": 1.67, "highest_NQR_line_MHz": 0.322}, "Mg": {"Vzz_1e21_V_per_m2": 1.53, "asymmetry": 0.33, "Vzz_axis": "at right angles to c", "isotope": "25Mg", "quadrupole_coupling_size_MHz": 7.36, "highest_NQR_line_MHz": 2.16}, "Rh": {"Vzz_1e21_V_per_m2": -2.28, "asymmetry": 0.12}}}, "structure": {"cell": {"a": 8.044, "c": 4.346}, "sites": [["Ca", "2a", 0, 0, 0], ["Mg", "8i", 0.169, 0.5847, 0], ["Rh", "4f", 0.2655, 0.2655, 0]], "relaxed_in": "r²SCAN", "starting_structure": "a calculated one from the Alexandria database"}, "ground_state": {"method": "r²SCAN", "program": "dft", "energy_above_hull_meV_per_atom": 83, "magnetic_order": "none"}, "notes_on_the_results": {"notes": ["At Ca and Rh, a coarser mesh of k-points may change the gradient by up to a quarter, or by 0.04 × 10²¹ V/m² where it is small.", "Where the asymmetry is near 1, Vzz's sign and axis say little."]}, "run_times": {"this_property": ["r²SCAN single point with electric field gradients (14 atoms, 648 k-points): 8 s on 16 vCPUs (AMD EPYC).", "r²SCAN single point with electric field gradients (14 atoms, 288 k-points): 48 s on 4 vCPUs (Intel Xeon).", "Together these used 5.3 vCPU-minutes."]}}